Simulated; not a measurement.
{"formula": "Fe2IrPd2Pt2", "space_group": "C2/m", "property": "magnetic ground state among collinear orders", "method": {"name": "r²SCAN", "program": "dft", "known_error": "On metals of V to Ni other than oxides and halides in our tests, it told rightly whether a magnet has a net moment or is an antiferromagnet in 82 of 96, made strong magnets' net moments 14% too large on average, and gave moments to 13 of 22 that have no magnetic order. Its competing phases and elements may have used any of our builds. Put on one zero, their energies agreed within 0.13 meV per atom in nine of ten, but about one magnetic run in fifty ended in another state."}, "notes": ["The moments are spins alone, and a site's is that within a sphere whose radius is about 0.4 of its atom's shortest bond.", "The values with spin–orbit coupling rest on a further run, with no atom moved and the spins started along c. All the others leave it out.", "Moments that are too large can reverse the polarisation's sign, as they do in iron.", "r²SCAN puts the magnetic metals Cr, Fe and Co too low in energy beside many of their compounds, so one that has been made can seem unstable, most of all where that element is among its competing phases.", "In our tests r²SCAN made most magnetic metals' net moments too large, a few by over half. A weak moment can be several times too large, and even a large one may not be real.", "The magnetic orders were compared without spin–orbit coupling, which is strong on Ir, and can change which is lowest."], "caution": "Some of these results are doubtful; see the notes after them.", "values": {"magnetic_order": "ferromagnetic", "kind_of_order_is_decided_in_this_method": false, "net_moment_μB_per_formula_unit": 8.66, "magnetisation_T": 1.0, "site_moments_μB": {"Fe": 3.43, "Ir": 0.72, "Pd": 0.3, "Pt": 0.36}, "spin_polarisation_at_fermi_level_percent": -22, "with_spin_orbit": {"sizes_of_spin_moments_μB": {"Fe": 3.41, "Ir": 0.67, "Pd": 0.27, "Pt": 0.33}, "net_spin_moment_μB_per_formula_unit": 8.44}, "without_it_on_the_same_k_points": {"sizes_of_spin_moments_μB": {"Fe": 3.43, "Ir": 0.72, "Pd": 0.29, "Pt": 0.35}, "net_spin_moment_μB_per_formula_unit": 8.61}, "list_of_orders": [{"order": "parallel spins", "energy_meV_per_magnetic_atom": 0}, {"order": "spins opposed in all of the Fe–Fe pairs at 2.86 Å, all at 3.72 Å, none at 4.69 Å and none at 6.03 Å", "energy_meV_per_magnetic_atom": 4.1}, {"order": "spins opposed in none of the Fe–Fe pairs at 2.86 Å, all at 3.72 Å, none at 4.69 Å and all at 6.03 Å", "energy_meV_per_magnetic_atom": 8.3}, {"order": "spins opposed in half of the Fe–Fe pairs at 2.86 Å, none at 3.72 Å, none at 4.69 Å and half at 6.03 Å", "energy_meV_per_magnetic_atom": 38}]}, "structure": {"cell": {"a": 8.523, "b": 3.85, "c": 6.212, "beta": 99.39}, "sites": [["Fe", "4i", 0.2925, 0, 0.8491], ["Ir", "2a", 0, 0, 0], ["Pd", "4i", 0.4203, 0, 0.2678], ["Pt", "4i", 0.1413, 0, 0.4226]], "relaxed_in": "r²SCAN", "starting_structure": "a calculated one from the Alexandria database"}, "ground_state": {"method": "r²SCAN", "program": "dft", "energy_above_hull_meV_per_atom": 93}, "notes_on_the_results": {"notes": ["By their coarse meshes of k-points, the list's energies can be several meV off.", "The polarisation is averaged over about 0.1 eV, and is negative since it favours the minority spin.", "The magnetic order is undecided, since the lowest states are too close to rank with confidence. One of them has opposed spins and no net moment, and the values are for another.", "This is the lowest state found from 16 collinear starts. The list's distances and energies, per Fe, are from rougher runs with fewer k-points, on the structure relaxed from parallel spins. With the two compared states relaxed and with the full k-points, the best other state lies 0.6 meV per Fe higher. The list leaves out further states, from +44 up."]}}